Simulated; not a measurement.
{"formula": "Y(OH)3", "space_group": "P6_3/m", "property": "point defect", "of": {"defect": "Mg on Y's site"}, "method": {"name": "r²SCAN supercell at one k-point, searched from several starting structures in PBEsol, corrected for its size, and set against HSE06's band edges", "program": "VASP 6.6.1, with our DFT code for the band edges and the permittivity, and pydefect 0.10.1 for the correction", "known_error": "Twenty-four acceptors' levels were 0.26 eV from measured ones on average, and mostly too deep; formation energies were 0.5 eV off for Schottky and Frenkel pairs, nearly all in halides, and a like calculation of neutral oxygen vacancies was 0.8 eV off."}, "notes": ["Charges from +1 to −1 were calculated, in a supercell of 84 atoms whose images lie 9.5 Å apart. There, at one mean-value k-point, away from Γ, VASP relaxed nine defect structures with PBEsol, and then, with r²SCAN, the best at each charge that the defect held. A relaxation stops, often at its first step in the second functional, once it is predicted to gain under 4 meV more in the first or 8 meV in the second, and that gain is counted. One that runs out of steps may have up to 50 meV left. The size correction (after Kumagai and Oba) uses a static permittivity of 7 to 43 by axis.", "Only the nearest neighbours are listed, so longer bonds may be left out.", "The remaining notes are on the crystal's structure and ground state.", "The gap in r²SCAN is typically 20 to 30% too narrow, by our tests."], "caution": "Some of these results are doubtful; see the notes after them.", "structure": {"cell": {"a": 6.28, "c": 3.532}, "sites": [["Y", "2c", "1/3", "2/3", 0.25], ["O", "6h", 0.396, 0.0846, 0.25], ["H", "6h", 0.2767, 0.1381, 0.25]], "relaxed_in": "r²SCAN", "starting_structure": "a measured one from the Crystallography Open Database"}, "values": {"stable_charges": null, "transition_levels": null, "formation_energy_with_fermi_level_at_valence_band_top_eV": null, "formation_energy_with_fermi_level_in_mid_gap_eV": null}, "ground_state": {"method": "r²SCAN", "program": "our DFT code", "energy_above_hull_meV_per_atom": 0, "magnetic_order": "none"}, "notes_on_the_results": {"notes": ["The band edges are HSE06's, by our DFT code, 5.6 eV apart. Aligned by the mean electrostatic potential, HSE06's valence-band top lies 0.82 eV below r²SCAN's, and its conduction-band bottom 0.39 eV above r²SCAN's, whose gap is 4.35 eV with the supercell's settings. Unless it is said below, a deep level stays put while those edges move, so its depth changes by that edge's shift.", "The defect's levels aren't settled, since at a charge of +1 a run didn't finish or didn't settle.", "The study goes on without counting those runs of the defect, so none of the numbers below is settled. That leaves no calculated state at a charge of +1, though one there may be stable. It may lie far lower, so any formation energy below may be far too high, and any charge beyond those that were calculated is a guess. As the Fermi level rises through the gap, the defect's charge goes from 0 to −1. (0/−1) lies 1.51 eV above the valence-band top and 4.05 eV below the conduction-band bottom: its hole traps itself on a pair of O that were 2.73 Å apart. That comes from the closed shell's own orbital, counted from the band edge, which avoids the self-interaction that spreads such a carrier. This level moves with that edge, so HSE06's shift is no part of its depth.", "At a charge of −1, it has 5 O at 1.97 to 2.14 Å and 6 H at 2.43 to 2.92 Å, where Y had 9 O at 2.41 to 2.45 Å and 6 H at 2.76 Å (of which 4 O are now 2.75 to 3.38 Å away), and lies 0.8 Å off the site. At a charge of 0 the defect has the trapped hole. It is shared by two O, which close from 2.73 to 2.27 Å and hold 51% and 39% of its orbital.", "Formation energy, not settled: 1.10 eV with the Fermi level in mid-gap (2.37 eV at the valence-band top and −1.68 eV at the conduction-band bottom), under the conditions of growth that favour the defect most, with chemical potentials, counted from the elements at 0 K, of −5.12 eV for Mg and −8.38 eV for Y, in equilibrium with O₂ gas at 1000 K and 1 bar, solid H₂O from the Materials Project and solid Mg(OH)₂ from the Materials Project. Where the energy is below zero, the defect would form until it had moved the Fermi level.", "At a charge of 0 the defect can capture an electron from the conduction-band bottom, which frees 4.05 eV. Its luminescence isn't settled, since its levels aren't, so these numbers are only for information. The atoms then move, by 10.0 amu^½ Å in mass-weighted distance, and give 2.08 eV to phonons, so the emission peaks at 1.97 eV. Of that relaxation, 0.50 eV is the correction for the cell's size, mostly for the ions' polarisation beyond it. The motion and its forces are only those within the cell. By the forces that set off that motion, the phonons' mean energy is 82 meV, and so the Huang–Rhys factor is 25. That makes the band 0.97 eV wide at half its height in the cold, and 1.01 eV at 300 K. The two states' parabolas cross 0.47 eV up, which is the classical barrier to capture without light. Any error in HSE06's gap passes into these energies.", "At a charge of +1 at least one starting structure didn't settle, or rearranged the whole cell, and is left out.", "The remaining notes are on the crystal's structure and ground state.", "Learned potentials relaxed some other structures of this formula and put them higher, and DFT didn't calculate them, so one may still be lower."]}, "run_times": {"this_property": ["Our DFT code, r²SCAN single point (14 atoms, 112 k-points): 4 s on 4 vCPUs (Intel Xeon).", "Our DFT code, HSE06 single point (14 atoms, 54 k-points): 5 s on 16 vCPUs (Intel Xeon).", "Our DFT code, r²SCAN single point with band energies (14 atoms, 200 k-points, bands at 4 k-points): 6 s on 4 vCPUs (Intel Xeon).", "Our DFT code, r²SCAN DFPT Γ-point phonons, permittivity and Born charges with their ground state (14 atoms, 112 k-points, further k-points of its own for the field's response): 14 s on 16 vCPUs (AMD EPYC).", "pydefect, finite-size charge corrections, 29 runs: 2 to 5 s each on 4 vCPUs (AMD EPYC), summing to 84 s.", "Its runs, timed or not, include those on the perfect crystal, and any on an element, but not those behind its hull of competing phases."]}}